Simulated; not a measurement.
{"formula": "C6H8O4Zn", "space_group": "P2/c", "property": "band gap", "method": {"name": "HSE06, without phonons or spin–orbit coupling, but for the values that name the coupling", "program": "dft"}, "notes": ["Coordinates of k are in the reciprocal axes of the conventional cell."], "values": {"band_gap_eV": 6.87, "gap_type": "indirect", "valence_top_at": "zone-boundary point k = (0, 0.5, 0)", "conduction_bottom_at": "Γ", "least_direct_gap_eV": 6.96, "least_direct_gap_at": "Γ", "band_gap_with_spin_orbit_eV": 6.87}, "structure": {"cell": {"a": 15.873, "b": 4.741, "c": 9.132, "beta": 90.78}, "sites": [["Zn", "4g", 0.244, 0.0382, 0.2095], ["H", "4g", -0.0035, 0.2788, 0.8778], ["H", "4g", 0.0645, 0.2648, 0.0297], ["H", "4g", 0.0626, 0.248, 0.3083], ["H", "4g", 0.1321, 0.2802, 0.4546], ["H", "4g", 0.362, 0.4492, 0.0946], ["H", "4g", 0.4228, 0.1464, 0.1185], ["H", "4g", 0.4421, 0.4231, 0.3704], ["H", "4g", 0.5011, 0.2667, 0.8842], ["C", "4g", 0.0309, 0.4112, 0.9564], ["C", "4g", 0.0943, 0.4056, 0.3773], ["C", "4g", 0.1552, 0.4369, 0.7828], ["C", "4g", 0.3357, 0.1256, 0.9429], ["C", "4g", 0.3979, 0.2899, 0.0344], ["C", "4g", 0.4686, 0.426, 0.9493], ["O", "4g", 0.1443, 0.1751, 0.7639], ["O", "4g", 0.2167, 0.4371, 0.2245], ["O", "4g", 0.2722, 0.0116, 0.0019], ["O", "4g", 0.3468, 0.1037, 0.8066]], "relaxed_in": "r²SCAN+rVV10", "starting_structure": "a measured one from the Crystallography Open Database"}, "ground_state": {"method": "r²SCAN+rVV10", "program": "dft", "energy_above_hull_meV_per_atom": 94, "band_gap_eV": 5.44, "magnetic_order": "none"}, "notes_on_the_results": {"notes": ["Spin–orbit coupling doesn't change the gap in r²SCAN on this structure, and so is taken not to change HSE06's."], "on_the_method": {"known_error": "In our tests on 19 crystals other than halides to which it gave over 6 eV, HSE06 missed the measured gap, mostly an edge of absorption, by 0.65 eV on average, and was usually too narrow."}}, "run_times": {"this_property": ["HSE06 single point with band energies (76 atoms, 8 k-points, bands at 5 k-points): 43 s on 16 vCPUs (AMD EPYC).", "r²SCAN single point, 2 runs (76 atoms): 9 s (16 k-points) and 19 s (60 k-points) on 16 vCPUs (AMD EPYC).", "r²SCAN single point with band energies, 3 runs (76 atoms, 16 k-points): from 10 s (bands at 9 k-points) to 30 s (bands at 53 k-points) on 16 vCPUs (AMD EPYC), summing to 57 s.", "r²SCAN+SOC single point with band energies (76 atoms, 16 k-points, with a search for the band edges over many further k-points): 34 s on 16 vCPUs (AMD EPYC).", "Together these used 43 vCPU-minutes.", "Of these, the runs added for a study of the band edges with spin–orbit coupling (methods run: r²SCAN, r²SCAN+SOC) used 32 vCPU-minutes.", "A calculation may also rest on runs that weren't added for it."]}}